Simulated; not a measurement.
{"formula": "Rb2CeYS4", "space_group": "P2/m", "property": "magnetic ordering temperature, exchange couplings and magnons", "method": {"name": "r²SCAN+rVV10 fit to collinear orders' energies, with a classical Monte Carlo", "program": "The DFT code and UppASD 6.0.2", "known_error": "Our tests had too few crystals with such spins to give its error."}, "notes": ["These values belong to the calculated collinear order, which may well not be the real one, and another order would have others.", "The couplings are from the energies of collinear orders, with the relaxed crystal held. 16 runs were made, in cells of up to 32 atoms. The k-meshes have 20 to 48 points.", "The Curie–Weiss temperature is much rougher than an ordering temperature, and can have the wrong sign where couplings compete.", "With the same couplings, quantum spins S would have mean-field and Curie–Weiss temperatures (S + 1)/S times as large as these classical ones.", "The remaining notes are on the crystal's structure and ground state.", "r²SCAN leaves the 4f electron of trivalent Ce at the Fermi level, which can make an insulator a metal. A partly filled 4f shell has several states in r²SCAN, and a calculation can end in one that is up to 0.1 eV per atom above the lowest.", "Beside the open 4f shell of trivalent Ce, Eu or Yb, the gap in r²SCAN+rVV10 usually opens at the 4f levels, and was 4 to 8 times too narrow in our tests on five oxides.", "r²SCAN+rVV10 can choose the wrong magnetic order, or give one to a crystal that really has none."], "caution": "Some of these results are doubtful; see the notes after them.", "structure": {"cell": {"a": 7.183, "b": 4.143, "c": 7.973, "beta": 107.42}, "sites": [["Rb", "1a", 0, 0, 0], ["Rb", "1e", 0.5, 0.5, 0], ["Ce", "1f", 0, 0.5, 0.5], ["Y", "1g", 0.5, 0, 0.5], ["S", "2m", 0.2418, 0, 0.698], ["S", "2n", 0.2767, 0.5, 0.3051]], "relaxed_in": "r²SCAN+rVV10", "starting_structure": "a calculated one from the Alexandria database"}, "values": {"curie_temperature_K": null}, "ground_state": {"method": "r²SCAN+rVV10", "program": "dft", "energy_above_hull_meV_per_atom": 7, "magnetic_order": "ferromagnetic", "kind_of_order_is_decided_in_this_method": false}, "notes_on_the_results": {"notes": ["Because of the f moments of Ce, none of the figures below is given as a value.", "They are fitted to E = −Σ J e·e over pairs of unit vectors, so a positive J favours parallel spins. There are 5 couplings, out to 8.3 Å, which take in those of longer bonds. Of the couplings, 1 is too small to tell from none, and taken as none. The fit misses the energies by 0.01 meV per spin, where those energies span 0.25 meV per spin. The spins are Ce 1.0 μB, by the orders' net moments. Spin–orbit coupling is left out, and the functional describes the f moments of Ce badly, so what follows may be far from the truth.", "The chief couplings in meV, each with the first atom's number of such neighbours: Ce–Ce +0.03 (2 at 4.14 Å), +0.08 (2 at 7.18 Å), −0.02 (4 at 8.29 Å), −0.01 (2 at 8.29 Å).", "All of one atom's couplings add up to: Ce +0.15 meV.", "Cooled in UppASD, the model ends in a spiral or canted state, 0.02 meV per spin below this order. That gain is 20.2% of the cooled state's energy. In that state the Ce–Ce pairs at 4.14 Å that are parallel in this order have a mean cosine of +0.06, and the Ce–Ce pairs at 8.29 Å that are parallel in this order have a mean cosine of −0.29.", "In a classical Monte Carlo (UppASD) the cooled state orders at 0.21 K, against 0.73 K in mean field. That state isn't the collinear order that was calculated. In one direction its order has next to no stiffness, since its layers or chains are hardly coupled or since couplings cancel, and a lone layer or chain of such spins never quite orders. So the Monte Carlo's figure is only an estimate: the temperature at which the order spreads across the finite sample that was simulated, or across one of its layers. Whether and where the real crystal orders would depend on its anisotropy and on quantum fluctuations, which are left out. The Curie–Weiss temperature is +0.59 K for these classical spins.", "The remaining notes are on the crystal's structure and ground state.", "The magnetic order is undecided, since the lowest states are too close to rank with confidence.", "The gap depends on the order: in r²SCAN+rVV10 and on the same k-points, another state, with opposed spins and no net moment, has a gap that is 0.08 eV wider."]}, "run_times": {"this_property": ["r²SCAN+rVV10 single point, 16 runs (spin-polarised): from 25 s (16 atoms, 48 k-points) to 3.2 min (32 atoms, 20 k-points) on 16 vCPUs, summing to 23 min.", "UppASD, classical Heisenberg Monte Carlo temperature scan with the model's ground state (1 spin and 5 couplings per cell, supercells of some thousands of spins): 29 s on 16 vCPUs (Intel Xeon).", "Together these used 6.2 vCPU-hours."]}}